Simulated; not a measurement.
{"title": "Surface group's replacement, on hydroxylated MgO(111), with 13.1 bridging OH per nm²: CF₃COOH replaces a surface OH with O₂CCF₃, releasing H₂O", "sort": "surface group's replacement", "process": "Steps of this sort occur in a surface's treatment before or during atomic layer deposition. These molecules and this surface are one of many combinations that were calculated for comparison, and need not be a working process.", "equation": "OH* + CF₃COOH → O₂CCF₃* + H₂O", "notation": "A star marks what is bound to the surface.", "surface": "hydroxylated MgO(111), with 13.1 bridging OH per nm²", "molecules": ["CF₃COOH, trifluoroacetic acid", "H₂O, water"], "series": [{"series": "on several surfaces: CF₃COOH replaces a surface OH with O₂CCF₃, releasing H₂O", "what_changes": "the surface", "here": "hydroxylated MgO(111), with 13.1 bridging OH per nm²"}, {"series": "on hydroxylated MgO(111), with 13.1 bridging OH per nm²: HY replaces a surface OH with Y, releasing H₂O", "what_changes": "the molecule HY", "here": "CF₃COOH"}], "method": {"slab": "The slab was cut from the bulk crystal, with 3 layers of Mg, of which the lowest is held. Both its outer planes are of OH. The cell has r²SCAN+rVV10's own lattice constants. For this record DFT relaxed all but the 36 held atoms of the slab's 108 (Mg₃₆H₂₄O₄₈), in a periodic cell of 10.28 by 10.28 Å at 120° (0.91 nm²) that is 27.5 Å high.", "dft": "Plane-wave PAW DFT in our DFT code, with a cutoff of 570 eV (around which the plane waves fade out), the Γ point alone, Gaussian smearing of 0.01 eV and a dipole correction. Each gas is one molecule in a box, at the same cutoff. Structures were converged on r²SCAN+rVV10's own forces, to 0.03 eV/Å unless a doubt says otherwise, by our optimiser, in which a learned potential only chooses the next point. Each energy is then a single point with a search for lower electronic states, magnetic ones included. The values in HSE06-D3(BJ), rev-vdW-DF2, RPBE and ωB97M-V are such single points on r²SCAN+rVV10's structures, and not those methods' own minima or saddles. RPBE has no dispersion term, so can put a state that dispersion binds, as it does a large adsorbed molecule, far too high.", "search": "Paths were searched with the potential PET-MAD (PET-MAD-S 1.6, learned from r²SCAN without spin), with D3(BJ) added. From 6 choices of reacting atoms it relaxed 160 poses with the bonds half made, tried to climb from 31 of them to saddles, and drove the bonds from 20 other starts, and found 19 paths, repeats included. The choices were of these sorts: in place of an OH bonded to three Mg, with the molecule's hydrogen going straight to the OH; in place of an OH bonded to three Mg, with the acid's other oxygen binding. A second learned potential made 90 further searches for saddles and relaxed 200 poses of the adsorbed gas. 2 of the lowest paths were then tried in DFT. The record gives one that runs downhill from the gas if there is one, and otherwise the lowest, preferring those without side reactions. Each saddle has a negative curvature in DFT, and was followed down on both sides. A lower path, or another reaction altogether, may exist. Any barrier between the gas and the path's start wasn't searched for in DFT.", "zero_point_terms": "They are harmonic, from the vibrations of 8 atoms at and around the reacting bonds, with all the others held. Each is for r²SCAN+rVV10's own states, and needn't suit a method whose value is between others. None is given for a value whose free molecule isn't wholly among those atoms.", "warnings": "The optimiser's points go through the program's interface for dynamics, which can warn of a trajectory's energy whenever the search jumps to an unrelated structure. A real change of electronic state at a given structure shows against its single point, and is then listed as a doubt."}, "known_errors": ["This sort of step hasn't been checked against measurements. Where 17 of our saddles' energies from the gas were set against experiments, mostly for small molecules on silicon and metals, r²SCAN+rVV10 was off by 0.38 eV on average (70% of their mean size), and too low in 16. On the same structures the error was 0.30 eV (55%) in rev-vdW-DF2, 0.28 eV (51%) in RPBE.", "In 97 random steps of this kind, searched with one potential, a second search with twice the tries found a path more than 0.1 eV lower, or one with no barrier, in 16, where barriers averaged 0.9 eV. Three slower ones hadn't ended, and neither search can find a mechanism that wasn't among its routes.", "On our structures, mostly of non-metals, VASP's single points repeated 133 of r²SCAN+rVV10's barriers to 0.008 eV on average (1% of their mean size), and 159 reaction energies to 0.012 eV (1%). A finer k-mesh moved such values by under 0.01 eV on average (under 1%), and by 0.17 eV at most.", "Energies are electronic ones, extrapolated to no smearing, with no zero-point, thermal or entropy terms and no spin–orbit coupling. They hold for this slab and coverage, and the slab's size wasn't varied for this case."], "doubts": ["Some of these results are doubtful; see the notes after them."], "reacting_bonds": {"site_and_mechanism": "in place of an OH bonded to three Mg, with the acid's other oxygen binding", "bonds_to_form": ["H116–O91", "Mg80–O111"], "bonds_to_break": ["O109–H116"], "bonds_free_to_break_or_stay": ["Mg77–O91", "Mg79–O91", "Mg80–O91"]}, "outcome": "One saddle was found on the path.", "values": [{"quantity": "barrier, for a later part of the step", "definition": "The energy of the saddle less that of the path's start.", "eV": {"r²SCAN+rVV10": 1.02, "HSE06-D3(BJ)": 0.94, "rev-vdW-DF2": 0.85, "RPBE": 0.59, "ωB97M-V": 1.0}, "agreement": "The slab's 4 methods with dispersion span 0.17 eV, or 17% of r²SCAN+rVV10's value.", "zero_point_term_to_add_eV": {"r²SCAN+rVV10": 0.0}}, {"quantity": "saddle's energy from the gas, for a later part of the step", "definition": "The energy of the saddle less that of the reactants apart. It's negative where the saddle lies below the gas's level.", "eV": {"r²SCAN+rVV10": -0.24, "HSE06-D3(BJ)": -0.35, "rev-vdW-DF2": -0.33, "RPBE": 0.06, "ωB97M-V": -0.15}, "agreement": "The slab's 4 methods with dispersion agree on the sign, and span 0.20 eV, or 83% of r²SCAN+rVV10's value. RPBE, without dispersion, has the opposite sign to r²SCAN+rVV10."}, {"quantity": "reverse barrier, for a part of the step", "definition": "The energy of the saddle less that of intermediate 2. In rev-vdW-DF2 and RPBE, another of the path's saddles or minima gives a larger value, which is the one given.", "eV": {"r²SCAN+rVV10": 1.12, "HSE06-D3(BJ)": 1.0, "rev-vdW-DF2": 0.89, "RPBE": 0.52, "ωB97M-V": 1.17}, "agreement": "The slab's 4 methods with dispersion span 0.28 eV, or 25% of r²SCAN+rVV10's value.", "zero_point_term_to_add_eV": {"r²SCAN+rVV10": -0.01}}, {"quantity": "adsorption energy", "definition": "The energy of the adsorbed complex less that of the reactants apart. It's negative where the gas binds, before it reacts. Only places near the reacting sites were searched.", "eV": {"r²SCAN+rVV10": -0.09, "HSE06-D3(BJ)": -0.1, "rev-vdW-DF2": -0.06, "RPBE": 0.19}, "agreement": "The slab's 3 methods with dispersion agree on the sign, and span 0.04 eV. RPBE, without dispersion, has the opposite sign to r²SCAN+rVV10."}, {"quantity": "reaction energy", "definition": "The energy of the products apart less that of the reactants apart. It's negative where the step releases energy. The surface after was relaxed from this path's end, and may not be in its lowest form.", "eV": {"r²SCAN+rVV10": -0.82, "HSE06-D3(BJ)": -0.86, "rev-vdW-DF2": -0.75, "RPBE": -0.25, "ωB97M-V": -0.84}, "agreement": "The slab's 4 methods with dispersion agree on the sign, and span 0.11 eV, or 13% of r²SCAN+rVV10's value. RPBE, without dispersion, has the same sign as r²SCAN+rVV10."}, {"quantity": "reaction energy before anything leaves", "definition": "The energy of the path's end less that of the reactants apart.", "eV": {"r²SCAN+rVV10": -1.33, "HSE06-D3(BJ)": -1.35, "rev-vdW-DF2": -1.22, "RPBE": -0.46, "ωB97M-V": -1.31}, "agreement": "The slab's 4 methods with dispersion agree on the sign, and span 0.13 eV, or 10% of r²SCAN+rVV10's value. RPBE, without dispersion, has the same sign as r²SCAN+rVV10."}, {"quantity": "desorption energy of what leaves", "definition": "The energy of the products apart less that of the path's end. It includes the surface's relaxation afterwards, and no barrier to it was searched for.", "eV": {"r²SCAN+rVV10": 0.51, "HSE06-D3(BJ)": 0.49, "rev-vdW-DF2": 0.47, "RPBE": 0.21, "ωB97M-V": 0.48}, "agreement": "The slab's 4 methods with dispersion agree on the sign, and span 0.04 eV, or 8% of r²SCAN+rVV10's value. RPBE, without dispersion, has the same sign as r²SCAN+rVV10.", "zero_point_term_to_add_eV": {"r²SCAN+rVV10": -0.08}}], "notes": ["Where two minima follow each other on the path, the saddle between them wasn't located. They can differ in conformation or in bonding.", "A separate search over sites and conformers found no product of this equation alone that lies more than 0.05 eV below this path's.", "The first search's path had its top at -0.24 eV from the reactants apart in r²SCAN+rVV10, and a saddle at which none of the step's bonds was clearly changing. So the search was repeated from another seed. That gave a path whose saddles and end reach -0.24 eV, and whose last energy, with any further reactions, is -0.81 eV. It was less sound or not clearly better, so this record gives the first. The first's last energy is -0.82 eV.", "No rate is given, since the barrier or the vibrations that were calculated don't support one."], "states": {"about": "All of these are r²SCAN+rVV10's, unless a key names another method. An atom's number is its place in the cell, and a bonded neighbour is any atom within about 1.3 times the sum of the covalent radii, which at a saddle can be a mere contact. Energies count from the surface before the step, with any arriving gas far away. An imaginary wavenumber is from DFT's curvature along a direction that the optimiser's model gave, so its size is a lower limit. Stiff vibrations are the harmonic ones above 1300 cm⁻¹, of the atoms around the reacting bonds alone. A slab's gap and edges are those of the whole thin slab at its k-points, surface states and underside included, so they aren't the material's own. Where a molecule has no bound empty level, its LUMO is a state of its box. The dipole is the whole cell's, and is positive where its positive end is on top.", "in_order": [{"state": "the surface before the step", "is": "a minimum", "lengths_Å": {"Mg77–O91": 2.02, "Mg79–O91": 2.02, "Mg80–O91": 2.02}, "stiff_vibrations_per_cm": [3933], "bonded_neighbours_Å": {"Mg77": "O88 2.02, O89 2.02, O91 2.02, O67 2.10, O68 2.10, O65 2.10", "Mg79": "O91 2.02, O90 2.02, O94 2.02, O70 2.10, O71 2.10, O67 2.10", "Mg80": "O91 2.02, O92 2.02, O95 2.02, O63 2.10, O71 2.10, O68 2.10", "O91": "H103 0.95, Mg80 2.02, Mg79 2.02, Mg77 2.02"}, "bader_charges_e": {"Mg77": 1.75, "Mg79": 1.75, "Mg80": 1.75, "O91": -1.43}, "gap_eV": {"r²SCAN+rVV10": 3.25, "HSE06-D3(BJ)": 3.86}, "band_edges_from_the_vacuum_eV": {"r²SCAN+rVV10": {"highest_filled": -3.82, "lowest_empty": -0.57}, "HSE06-D3(BJ)": {"highest_filled": -4.51, "lowest_empty": -0.65}}, "dipole_e_Å": 0.0}, {"state": "the arriving gas", "is": "a molecule of C₂HO₂F₃", "lengths_Å": {"O109–H116": 0.97}, "stiff_vibrations_per_cm": [3724], "bonded_neighbours_Å": {"O109": "H116 0.97, C110 1.34", "O111": "C110 1.19", "H116": "O109 0.97"}, "bader_charges_e": {"O109": -1.14, "O111": -1.18, "H116": 0.61}, "homo_lumo_gap_eV": {"r²SCAN+rVV10": 5.75, "HSE06-D3(BJ)": 7.22}}, {"state": "the adsorbed complex", "is": "a minimum off the path, the lowest that was found with the gas whole, which may lie at another site", "energy_eV": -0.09, "lengths_Å": {"O109–H116": 0.97, "O109–H99": 2.39, "O111–H107": 2.47}, "stiff_vibrations_per_cm": [3737, 3926], "bonded_neighbours_Å": {"H99": "O87 0.95", "H107": "O95 0.95", "O109": "H116 0.97, C110 1.33", "O111": "C110 1.19", "H116": "O109 0.97"}, "bader_charges_e": {"H99": 0.55, "H107": 0.55, "O109": -1.14, "O111": -1.17, "H116": 0.62, "sum over the atoms from the gas": 0.0}, "gap_eV": {"r²SCAN+rVV10": 1.19, "HSE06-D3(BJ)": 2.37}, "dipole_e_Å": 0.26}, {"state": "the path's start", "is": "a minimum", "energy_eV": -1.26, "lengths_Å": {"H116–O91": 1.05, "Mg80–O111": 3.76, "O109–H116": 1.45, "Mg77–O91": 2.33, "Mg79–O91": 2.15, "Mg80–O91": 2.21}, "stiff_vibrations_per_cm": [1691, 2247, 3526], "bonded_neighbours_Å": {"Mg77": "O89 1.99, O88 2.00, O65 2.05, O67 2.06, O68 2.06, O91 2.33", "Mg79": "O90 1.99, O94 2.01, O70 2.05, O67 2.07, O71 2.10, O91 2.15", "Mg80": "O92 1.99, O95 2.02, O63 2.03, O68 2.05, O71 2.08, O91 2.21", "O91": "H103 0.98, H116 1.05, Mg79 2.15, Mg80 2.21, Mg77 2.33", "O109": "C110 1.27", "O111": "C110 1.23", "H116": "O91 1.05"}, "bader_charges_e": {"Mg77": 1.75, "Mg79": 1.75, "Mg80": 1.74, "O91": -1.39, "O109": -1.25, "O111": -1.25, "H116": 0.66, "sum over the atoms from the gas": -0.2}, "gap_eV": {"r²SCAN+rVV10": 3.27, "HSE06-D3(BJ)": 3.87}, "dipole_e_Å": -1.16}, {"state": "intermediate 1", "is": "a minimum", "energy_eV": -1.25, "lengths_Å": {"H116–O91": 0.98, "Mg80–O111": 3.53, "O109–H116": 2.58, "Mg77–O91": 2.22, "Mg79–O91": 2.15, "Mg80–O91": 2.34}}, {"state": "the saddle", "is": "a saddle", "energy_eV": -0.24, "lengths_Å": {"H116–O91": 0.96, "Mg80–O111": 3.77, "O109–H116": 2.48, "Mg77–O91": 4.14, "Mg79–O91": 3.31, "Mg80–O91": 4.11}, "angles_deg": {"O109–H116–O91": 112, "Mg77–O91–H116": 92, "Mg79–O91–H116": 125, "Mg80–O91–H116": 131, "O91–Mg80–O111": 40}, "imaginary_wavenumber_per_cm": 94, "stiff_vibrations_per_cm": [1717, 3281, 3799], "bonded_neighbours_Å": {"Mg77": "O89 1.97, O88 1.98, O65 1.98, O67 2.05, O68 2.05", "Mg79": "O94 1.98, O90 1.98, O70 1.99, O71 2.06, O67 2.06", "Mg80": "O92 1.96, O95 1.98, O63 1.98, O71 2.06, O68 2.06", "O91": "H116 0.96, H103 0.99", "O109": "C110 1.24", "O111": "C110 1.25", "H116": "O91 0.96"}, "bader_charges_e": {"Mg77": 1.73, "Mg79": 1.73, "Mg80": 1.73, "O91": -1.24, "O109": -1.26, "O111": -1.26, "H116": 0.58}, "gap_eV": {"r²SCAN+rVV10": 3.25, "HSE06-D3(BJ)": 3.86}, "dipole_e_Å": -1.44}, {"state": "intermediate 2", "is": "a minimum", "energy_eV": -1.36, "lengths_Å": {"H116–O91": 0.96, "Mg80–O111": 2.22, "O109–H116": 2.43, "Mg77–O91": 5.81, "Mg79–O91": 3.87, "Mg80–O91": 5.77}, "stiff_vibrations_per_cm": [1668, 3539, 3830], "bonded_neighbours_Å": {"Mg77": "O89 1.99, O88 1.99, O65 2.06, O68 2.07, O67 2.08, O111 2.27", "Mg79": "O94 1.99, O90 2.01, O70 2.06, O71 2.07, O67 2.08, O111 2.27", "Mg80": "O95 1.98, O92 1.99, O63 2.08, O68 2.09, O71 2.09, O111 2.22", "O91": "H116 0.96, H103 0.98", "O109": "C110 1.23", "O111": "C110 1.27, Mg80 2.22, Mg77 2.27, Mg79 2.27", "H116": "O91 0.96"}, "bader_charges_e": {"Mg77": 1.75, "Mg79": 1.75, "Mg80": 1.75, "O91": -1.21, "O109": -1.23, "O111": -1.38, "H116": 0.58}, "gap_eV": {"r²SCAN+rVV10": 3.27, "HSE06-D3(BJ)": 3.88}, "dipole_e_Å": -0.84, "other_bonds_since_the_reactants": "Mg77–O111 and Mg79–O111 formed"}, {"state": "the path's end", "is": "a minimum", "energy_eV": -1.33, "lengths_Å": {"H116–O91": 0.97, "Mg80–O111": 2.25, "O109–H116": 1.84, "Mg77–O91": 6.22, "Mg79–O91": 4.21, "Mg80–O91": 5.92}, "stiff_vibrations_per_cm": [1651, 3596, 3866], "bonded_neighbours_Å": {"Mg77": "O89 1.98, O88 1.99, O65 2.06, O68 2.07, O67 2.08, O111 2.30", "Mg79": "O90 1.99, O94 1.99, O70 2.06, O71 2.07, O67 2.08, O111 2.28", "Mg80": "O92 1.98, O95 1.99, O63 2.07, O68 2.08, O71 2.09, O111 2.25", "O91": "H103 0.96, H116 0.97", "O109": "C110 1.23", "O111": "C110 1.27, Mg80 2.25, Mg79 2.28, Mg77 2.30", "H116": "O91 0.97"}, "bader_charges_e": {"Mg77": 1.75, "Mg79": 1.75, "Mg80": 1.75, "O91": -1.2, "O109": -1.24, "O111": -1.37, "H116": 0.62}, "gap_eV": {"r²SCAN+rVV10": 3.27, "HSE06-D3(BJ)": 3.87}, "dipole_e_Å": -0.54, "other_bonds_since_the_reactants": "Mg77–O111 and Mg79–O111 formed"}, {"state": "the surface after the step", "is": "a minimum", "lengths_Å": {"Mg80–O111": 2.22}, "bonded_neighbours_Å": {"Mg77": "O89 1.98, O88 1.99, O65 2.07, O68 2.08, O67 2.08, O111 2.27", "Mg79": "O90 2.00, O94 2.00, O70 2.06, O67 2.07, O71 2.07, O111 2.26", "Mg80": "O92 1.99, O95 1.99, O63 2.07, O68 2.08, O71 2.09, O111 2.22", "O109": "C110 1.22", "O111": "C110 1.28, Mg80 2.22, Mg79 2.26, Mg77 2.27"}, "bader_charges_e": {"Mg77": 1.75, "Mg79": 1.74, "Mg80": 1.75, "O109": -1.22, "O111": -1.38}, "gap_eV": {"r²SCAN+rVV10": 3.27, "HSE06-D3(BJ)": 3.87}, "band_edges_from_the_vacuum_eV": {"r²SCAN+rVV10": {"highest_filled": -5.31, "lowest_empty": -2.04}, "HSE06-D3(BJ)": {"highest_filled": -6.04, "lowest_empty": -2.17}}, "dipole_e_Å": -0.75, "other_bonds_since_the_reactants": "Mg77–O111 and Mg79–O111 formed"}, {"state": "the leaving gas", "is": "a molecule of H₂O", "lengths_Å": {"H116–O91": 0.96}, "stiff_vibrations_per_cm": [1642, 3811, 3912], "bonded_neighbours_Å": {"O91": "H116 0.96, H103 0.96", "H116": "O91 0.96"}, "bader_charges_e": {"O91": -1.14, "H116": 0.57}, "homo_lumo_gap_eV": {"r²SCAN+rVV10": 7.22, "HSE06-D3(BJ)": 7.97}}]}, "structures": {"about": "Positions in Å of the reacting groups and the atoms that hold them, with the vacuum along +z. The slab is periodic in its plane, so two bonded atoms may be printed a cell apart. The minima and saddles are r²SCAN+rVV10's.", "the path's start": "O63 5.14 8.91 11.63; O65 -0.01 5.93 11.64; O67 2.58 4.46 11.67; O68 2.58 7.40 11.65; O70 5.14 2.96 11.65; O71 5.12 5.93 11.69; Mg77 1.68 5.94 12.80; Mg79 4.28 4.39 12.84; Mg80 4.28 7.48 12.79; O88 0.91 4.49 13.94; O89 0.89 7.39 13.91; O90 3.42 2.96 13.93; O91 3.56 5.92 14.17; O92 3.43 8.89 13.91; O94 5.96 4.46 13.95; O95 5.92 7.38 13.96; H103 4.46 6.09 14.51; O109 2.23 6.39 16.24; C110 2.84 7.38 16.73; O111 3.99 7.77 16.52; C112 1.93 8.26 17.64; F113 1.03 8.92 16.85; F114 1.22 7.53 18.51; F115 2.60 9.18 18.32; H116 2.98 6.04 15.04", "the saddle": "O63 5.15 8.92 11.63; O65 -0.03 5.92 11.62; O67 2.58 4.48 11.68; O68 2.59 7.38 11.68; O70 5.15 2.94 11.62; O71 5.10 5.93 11.69; Mg77 1.60 5.93 12.75; Mg79 4.34 4.35 12.76; Mg80 4.33 7.51 12.76; O88 0.92 4.51 13.94; O89 0.90 7.36 13.90; O90 3.44 3.01 13.91; O91 4.00 4.99 15.99; O92 3.44 8.83 13.91; O94 5.93 4.46 13.92; O95 5.91 7.38 13.94; H103 3.94 5.97 16.08; O109 1.48 6.49 16.55; C110 2.23 7.48 16.66; O111 3.45 7.59 16.42; C112 1.54 8.78 17.15; F113 0.26 8.88 16.70; F114 1.49 8.83 18.49; F115 2.17 9.90 16.73; H116 3.23 4.73 16.52", "the path's end": "O63 5.14 8.90 11.65; O65 0.00 5.93 11.65; O67 2.57 4.47 11.68; O68 2.58 7.39 11.70; O70 5.14 2.96 11.63; O71 5.11 5.93 11.70; Mg77 1.67 5.93 12.85; Mg79 4.30 4.39 12.84; Mg80 4.30 7.45 12.87; O88 0.89 4.45 13.94; O89 0.87 7.40 13.92; O90 3.42 2.95 13.89; O91 5.74 3.06 16.57; O92 3.42 8.90 13.92; O94 5.97 4.45 13.93; O95 5.99 7.41 13.92; H103 5.98 3.08 17.50; O109 3.44 4.56 16.08; C110 3.45 5.66 15.53; O111 3.45 5.94 14.30; C112 3.45 6.86 16.54; F113 2.35 7.63 16.41; F114 3.48 6.44 17.80; F115 4.52 7.68 16.38; H116 4.88 3.52 16.53"}, "notes_on_the_results": {"doubts": ["At the path's start O109–H116 parted already. No saddle was located for that, and one may lie higher.", "Another proposed path, which might be lower, came to nothing in DFT. The path has a hump, at which no saddle was found.", "One of the potential's lowest adsorbed complexes reacted as DFT relaxed it, by this step or another, so there may be a way with no barrier, or a deeper well before the saddle.", "At the saddle none of the step's own bonds is clearly forming or breaking: each is either well beyond a bond's length or little changed by the unstable mode, in which H116 moves most. So it's either a very loose saddle or that of another motion on the way, such as a group's turning. Values that rest on it are this path's, and a better path may lie lower.", "The barrier counts from the path's start, in which a bond has already changed, and which lies 1.17 eV below the whole adsorbed gas."]}, "run_times": ["search for the step's paths with the learned potential PET-MAD and D3(BJ), 2 runs (116 atoms): 2,870 to 2,971 s each on 16 vCPUs (AMD EPYC, Intel Xeon).", "first guesses at the step's saddles with the learned potential PET-MAD and D3(BJ), 2 runs (116 atoms): 320 to 389 s each on 16 vCPUs (Intel Xeon).", "searches for saddles and their ends with a learned potential, and not DFT, 4 runs (116 atoms): 12 to 108 s each on one shared H100.", "relaxations with a learned potential, and not DFT, 3 runs (113 to 116 atoms): 25 to 43 s each on one shared H100.", "r²SCAN+rVV10 relaxation in our DFT code, with the learned potential PET-MAD choosing the steps, 12 runs (108 to 116 atoms): 44 to 392 s each on 16 vCPUs (AMD EPYC, Intel Xeon).", "r²SCAN+rVV10 single point in our DFT code, with a search for lower electronic states, 22 runs (108 to 116 atoms): 37 to 188 s each on 16 vCPUs (AMD EPYC, AMD EPYC 9755, Intel Xeon).", "r²SCAN+rVV10 relaxation of a molecule in our DFT code, with the learned potential PET-MAD choosing the steps, 3 runs (3 to 8 atoms): 41 to 59 s each on 8 vCPUs (AMD EPYC, Intel Xeon).", "r²SCAN+rVV10 single point of a molecule in our DFT code, with a search for lower electronic states, 3 runs (3 to 8 atoms): 22 to 51 s each on 8 vCPUs (AMD EPYC, Intel Xeon).", "r²SCAN+rVV10 search for saddles and their ends in our DFT code, with the learned potential PET-MAD choosing the steps, 2 runs (116 atoms): 5,944 to 7,488 s each on 16 vCPUs (Intel Xeon).", "search for the lowest product with the learned potential PET-MAD and D3(BJ) (116 atoms): 168 s on 16 vCPUs (Intel Xeon).", "checks of the proposed structures with the learned potential PET-MAD and D3(BJ) (116 atoms): 21 s on 8 vCPUs (AMD EPYC).", "rev-vdW-DF2 single point of a molecule in our DFT code, with a search for lower electronic states, 3 runs (3 to 8 atoms): 11 to 20 s each on 8 vCPUs (AMD EPYC, Intel Xeon).", "RPBE single point of a molecule in our DFT code, with a search for lower electronic states, 3 runs (3 to 8 atoms): 6 to 24 s each on 8 vCPUs (AMD EPYC, Intel Xeon).", "HSE06-D3(BJ) single point of a molecule in our DFT code, with a search for lower electronic states, 3 runs (3 to 8 atoms): 21 to 40 s each on 8 vCPUs (AMD EPYC, Intel Xeon).", "ωB97M-V single point of a molecule in our DFT code, with a search for lower electronic states, 3 runs (3 to 8 atoms): 35 to 100 s each on 8 vCPUs (AMD EPYC, AMD EPYC 9755).", "rev-vdW-DF2 single point in our DFT code, with a search for lower electronic states, 2 runs (108 to 116 atoms): 32 to 63 s each on 16 vCPUs (AMD EPYC, Intel Xeon).", "RPBE single point in our DFT code, with a search for lower electronic states, 2 runs (108 to 116 atoms): 34 s each on 16 vCPUs (AMD EPYC).", "HSE06-D3(BJ) single point in our DFT code, with a search for lower electronic states, 2 runs (108 to 116 atoms): 12 s each on one H200.", "ωB97M-V single point in our DFT code, with a search for lower electronic states (108 atoms): 21 s on one H200.", "rev-vdW-DF2 single points on 5 structures in our DFT code, with a search for lower electronic states, 2 runs (116 atoms): 168 to 301 s each on 16 vCPUs (AMD EPYC, Intel Xeon).", "RPBE single points on 5 structures in our DFT code, with a search for lower electronic states, 2 runs (116 atoms): 141 to 166 s each on 16 vCPUs (Intel Xeon).", "HSE06-D3(BJ) single points on 5 structures in our DFT code, with a search for lower electronic states (116 atoms): 97 s on one H200.", "ωB97M-V single points on 5 structures in our DFT code, with a search for lower electronic states (116 atoms): 107 s on one H200.", "r²SCAN+rVV10 force constants by finite differences in our DFT code, 12 runs (108 to 116 atoms): 144 to 555 s each on 16 vCPUs (AMD EPYC, Intel Xeon).", "r²SCAN+rVV10 force constants by finite differences in our DFT code, 3 runs (3 to 8 atoms): 31 to 132 s each on 8 vCPUs (AMD EPYC, Intel Xeon).", "HSE06-D3(BJ) single points on 5 structures in our DFT code, with a search for lower electronic states (116 atoms): 1,020 s on 16 vCPUs (AMD EPYC).", "ωB97M-V single points on 5 structures in our DFT code, with a search for lower electronic states (116 atoms): 3,924 s on 16 vCPUs (Intel Xeon)."]}